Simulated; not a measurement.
{"formula": "CaZn2Ge2", "space_group": "C2/m", "property": "relaxed structure and formation energy", "method": {"name": "r²SCAN", "program": "dft", "known_error": "On alloys and other crystals with few anions or none in our tests, it missed measured formation enthalpies by 0.05 eV per atom and volumes by 1.5% on average. Its competing phases and elements may have used any of our builds. Put on one zero, their energies agreed within 0.13 meV per atom in nine of ten, but about one magnetic run in fifty ended in another state."}, "notes": ["A learned potential took the relaxation's first steps, and DFT finished it. No distortion of lower symmetry was looked for, except any that an order of spins or orbitals brings, so the crystal may be unstable against one.", "The hull is built from a list of measured and predicted phases of these elements, in the same method. Most of those were relaxed by a learned potential and then loosely by DFT, which in a few left the potential's cell as it was.", "The states at the Fermi level are averaged over about 0.1 eV.", "The formation energy is relative to fcc Ca, hcp Zn and diamond Ge."], "structure": {"cell": {"a": 6.069, "b": 6.046, "c": 5.983, "beta": 119.44}, "sites": [["Ca", "2a", 0, 0, 0], ["Zn", "4h", 0, 0.2182, 0.5], ["Ge", "4i", 0.4175, 0, 0.7621]], "relaxed_in": "r²SCAN", "before_relaxation": {"source": "a calculated one from the Alexandria database", "space_group": "C2/m", "cell": {"a": 6.104, "b": 6.124, "c": 6.073, "beta": 119.13}, "sites": [["Ca", "2a", 0, 0, 0], ["Zn", "4h", 0, 0.2199, 0.5], ["Ge", "4i", 0.4158, 0, 0.7628]]}}, "values": {"formation_energy_eV_per_atom": -0.379, "energy_above_hull_meV_per_atom": 13, "cohesive_energy_eV_per_atom": 2.94, "band_gap_eV": 0.0, "states_at_fermi_level_per_eV_per_atom": 0.11, "unenhanced_sommerfeld_coefficient_mJ_per_K2_per_mol_of_atoms": 0.26, "density_g_per_cm3": 5.49, "volume_Å3_per_atom": 19.12, "magnetic_order": "none", "dimensions_of_bonding": 3, "is_polar": false, "nearest_neighbours_Å": {"Ge–Ge": 2.51, "Zn–Ge": 2.53, "Ca–Ge": 3.09}, "neighbours": {"Ca": "8 Ge (2 at 3.09, 4 at 3.27 and 2 at 3.46 Å) and 8 Zn (4 at 3.27 and 4 at 3.48 Å) [2 more Ge at 3.98 Å]", "Zn": "4 Ge (2 at 2.53 and 2 at 2.59 Å), 4 Zn (1 at 2.64, 2 at 3.06 and 1 at 3.41 Å) and 4 Ca (2 at 3.27 and 2 at 3.48 Å)", "Ge": "1 Ge at 2.51 Å, 4 Zn (2 at 2.53 and 2 at 2.59 Å) and 4 Ca (1 at 3.09, 2 at 3.27 and 1 at 3.46 Å) [1 more Ca at 3.98 Å]"}, "lowest_mixture_of_other_formulas": [{"formula": "Ca2Zn6Ge3", "space_group": "P-62m", "share_of_atoms": 0.55, "formation_energy_eV_per_atom": -0.373, "structure_is_from": "OQMD"}, {"formula": "CaZnGe", "space_group": "P6_3/mmc", "share_of_atoms": 0.3, "formation_energy_eV_per_atom": -0.624, "structure_is_from": "the Materials Project"}, {"formula": "Ge", "share_of_atoms": 0.15}], "energy_above_that_mixture_meV_per_atom": 13}, "measured": ["Measured at an unlisted temperature, in space group I4/mmm: a = 4.210 Å and c = 10.850 Å (Zeitschrift für Naturforschung B 25, 1350, 1970; COD 7222658). The relaxed volume is 0.6% smaller. The relaxed crystal is less symmetric than the measured one: its cell's shape differs by strains of up to 4.0%, and its atoms are displaced by up to 0.22 Å.", "Measured on CaZn2Ge2 (I4/mmm): volume 19.23 Å³/atom (diffraction)."], "notes_on_the_results": {"notes": ["Another structure of this formula, one from Alexandria in space group P4/nmm, lies 4 meV per atom above the crystal, which counts as a tie, and has nearly the same volume.", "Another structure of this formula, a measured one (COD 7222658) in space group I4/mmm, lies 10 meV per atom above the crystal.", "No lower state came from starting with parallel spins.", "It has no gap, as the valence and conduction bands overlap, by at least 0.64 eV."]}, "run_times": {"relaxation_and_ground_state": ["The learned potential PET-MAD, first guess at the structure, which DFT may not use (5 atoms): 11 s on 4 vCPUs (AMD EPYC).", "r²SCAN single point, 5 runs (5 atoms): from 7 s (96 k-points, spin-polarised) to 18 s (896 k-points) on 4 vCPUs (AMD EPYC), summing to 59 s.", "r²SCAN relaxation (5 atoms, 384 k-points, 5 steps): 9 s on 16 vCPUs (Intel Xeon).", "r²SCAN single point with band energies, 2 runs (5 atoms, 567 k-points): 7 s (bands at 698 k-points) and 14 s (bands at 2,222 k-points) on 16 vCPUs (AMD EPYC).", "r²SCAN single point with band energies, 2 runs (5 atoms, 567 k-points): 10 s (bands at 37 k-points) and 10 s (bands at 17 k-points) on 4 vCPUs (AMD EPYC).", "Together these used 14 vCPU-minutes."]}}